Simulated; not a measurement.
{"formula": "CoPd12Cu6", "space_group": "R-3", "property": "orbital make-up of the electronic states", "method": {"name": "r²SCAN, with Löwdin's projections of the states", "program": "our DFT code", "known_error": "In our tests on 61 crystals, our DFT code and VASP agreed within 0.05 eV on a centre and 1 point on a share nine times in ten, but another choice of orbitals often changes a share by 10 to 60% of itself, and typically moves a centre by 0.1 eV, or by 0.3 for an early metal's d and 0.7 for a metal's p."}, "notes": ["Our DFT code projects the states on free atoms' orbitals, made orthogonal by Löwdin's method, and our own script averages over energy, so counts and shares are approximate.", "A shell's centre is the mean energy of the middle 80% of its filled states, over all its element's atoms, and its marks are the means around their 10% and 90% points. Its count includes its share of the bonds, so a formally empty shell has one too.", "Energies are from the Fermi level, and states are counted down to −12 eV. A shell may have gaps between its marks, so its centre is a mean and needn't be a level. Weight in a distant band can pull a mark far out, and the centre too.", "Densities of states are of both spins, and are converged to about 5%, except beside narrow peaks and in dips. Those at the Fermi level are averaged over about 0.1 eV, so beside a steep edge they take in its tail.", "The rest of the states lies in shells that aren't named, such as most elements' outer s, or in no orbital, as between the atoms. Most metals' empty p shells aren't projected on, so their neighbours' counts and shares take in part of that weight.", "The remaining notes are on the crystal's structure and ground state.", "r²SCAN puts the magnetic metals Cr, Fe and Co too low in energy beside many of their compounds, so one that has been made can seem unstable, most of all where that element is among its competing phases.", "r²SCAN can give a metal moments that are too large, or that the real one lacks, and can choose the wrong order."], "caution": "The crystal's structure or ground state is in some doubt; see the notes after the results.", "structure": {"cell": {"a": 11.731, "c": 6.601}, "sites": [["Co", "3a", 0, 0, 0], ["Pd", "18f", 0.0148, 0.1414, 0.6662], ["Pd", "18f", 0.0687, 0.5609, 0.6706], ["Cu", "18f", 0.0344, 0.281, 0.3313]], "relaxed_in": "r²SCAN", "starting_structure": "a calculated one from the Alexandria database"}, "values": {"filled_shells": {"Co 3d": {"electrons_per_atom": 7.5, "centre_eV": -2.94, "lower_mark_eV": -4.9, "upper_mark_eV": -0.7}, "Pd 4d": {"electrons_per_atom": 9.4, "centre_eV": -2.65, "lower_mark_eV": -4.7, "upper_mark_eV": -0.6}, "Cu 3d": {"electrons_per_atom": 9.8, "centre_eV": -2.1, "lower_mark_eV": -3.7, "upper_mark_eV": -0.8}}, "states_at_the_fermi_level_per_eV_per_atom": 0.78, "mean_states_per_eV_per_atom_in_ranges_from_the_fermi_level": {"−1.5 to 0 eV": 1.83, "−0.3 to 0 eV": 1.06, "0 to 0.3 eV": 0.47, "0 to 1.5 eV": 0.39}, "shares_at_the_fermi_level_percent": {"Pd 4d": 78, "Cu 3d": 9, "Co 3d": 3, "the rest": 10}, "states_at_the_fermi_level_per_eV_per_atom_of_its_element": {"Co 3d": 0.46, "Pd 4d": 0.96, "Cu 3d": 0.23}}, "ground_state": {"method": "r²SCAN", "program": "our DFT code", "energy_above_hull_meV_per_atom": 28, "magnetic_order": "antiferromagnetic", "kind_of_order_is_decided_in_this_method": false}, "notes_on_the_results": {"notes": ["Within 1.5 eV of the Fermi level the density of states, per eV and atom and averaged over about 0.1 eV, is highest (2.37) at the lower end of that range. Within 1.5 eV of the Fermi level it is lowest (0.23) at the upper end of that range.", "The remaining notes are on the crystal's structure and ground state.", "The magnetic order is undecided, since the lowest states are too close to rank with confidence."]}, "run_times": {"this_property": ["Our DFT code, r²SCAN single point with density of states (38 atoms, 108 k-points, 660-point k-mesh for the density of states, spin-polarised): 65 min on 16 vCPUs (Intel Xeon)."]}}